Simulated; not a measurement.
{"formula": "BaPd(SO4)2", "space_group": "C2/m", "property": "point defect", "of": {"defect": "interstitial O"}, "method": {"name": "r²SCAN supercell at one k-point, searched from several starting structures in PBEsol, corrected for its size, and set against HSE06's band edges", "program": "VASP 6.6.1, with our DFT code for the band edges and the permittivity, and pydefect 0.10.1 for the correction"}, "notes": ["Charges from +2 to −2 were calculated, in a supercell of 48 atoms whose images lie 9.6 Å apart. There, at one mean-value k-point, away from Γ, VASP relaxed 20 defect structures with PBEsol, and then, with r²SCAN, the best at each charge that the defect held. A relaxation stops, often at its first step in the second functional, once it is predicted to gain under 4 meV more in the first or 8 meV in the second, and that gain is counted. One that runs out of steps may have up to 50 meV left. The size correction (after Kumagai and Oba) uses a static permittivity of 4.9 to 8.3 by axis.", "Each charge's spin was chosen at a k-point that splits degenerate levels, and in PBEsol unless another came close there, so a higher one may be the true one. Only its likeliest places were calculated, so a lower one may have been missed. Only the nearest neighbours are listed, so longer bonds may be left out.", "The remaining notes are on the crystal's structure and ground state.", "In our tests on compounds of Rh, Ir, Pd, Pt or Au with oxygen or a halogen, the gap in r²SCAN was typically 30 to 50% narrower than HSE06's, which may itself be too wide."], "caution": "Some of these results are doubtful; see the notes after them.", "values": {"stable_charges": null, "transition_levels": null, "formation_energy_with_fermi_level_at_valence_band_top_eV": null, "formation_energy_with_fermi_level_in_mid_gap_eV": null}, "structure": {"cell": {"a": 10.408, "b": 5.069, "c": 8.14, "beta": 118.7}, "sites": [["Ba", "2a", 0, 0, 0], ["Pd", "2c", 0, 0, 0.5], ["S", "4i", 0.406, 0, 0.232], ["O", "4i", 0.285, 0, 0.2724], ["O", "4i", 0.3637, 0, 0.0317], ["O", "8j", 0.0027, 0.2606, 0.314]], "relaxed_in": "r²SCAN", "starting_structure": "a calculated one from the Alexandria database"}, "ground_state": {"method": "r²SCAN", "program": "our DFT code", "energy_above_hull_meV_per_atom": 25, "magnetic_order": "none"}, "notes_on_the_results": {"notes": ["The band edges are HSE06's, by our DFT code, 3.3 eV apart. Aligned by the mean electrostatic potential, HSE06's valence-band top lies 1.08 eV below r²SCAN's, and its conduction-band bottom 0.68 eV above r²SCAN's, whose gap is 1.57 eV with the supercell's settings. Unless it is said below, a deep level stays put while those edges move, so its depth changes by that edge's shift.", "The defect's levels aren't settled, since at a charge of +1 a run didn't finish or didn't settle, and at a charge of −1 and −2 the whole cell rearranged. Started from the same rearrangement, the perfect supercell gains nothing that matters in PBEsol, so the rearrangement is the defect's own, and reaches too far for this cell.", "The study goes on without counting those runs of the defect, so none of the numbers below is settled. That leaves no calculated state at a charge of +1, −1 and −2, though one there may be stable. It may lie far lower, so any formation energy below may be far too high, and any charge beyond those that were calculated is a guess. As the Fermi level rises through the gap, the defect's charge goes from +2 to 0. (+2/0) isn't settled: at a charge of +1, a state that holds its electron may be missing. Whatever that state's energy, the charges +2 and 0 cross 0.26 eV above the valence-band top and 3.07 eV below the conduction-band bottom. The charge of 0 may not be stable at all, since the state at a charge of +1 may lie lower.", "At a charge of 0, with four unpaired electrons and 84% of the atoms' spin on one Pd and one O, it has 1 Pd at 1.87 Å. At a charge of +2, it has 1 O at 1.44 Å, and 2 O atoms have moved 0.6 to 0.7 Å towards it.", "Formation energy, not settled: 3.16 eV with the Fermi level in mid-gap (2.65 eV at the valence-band top and 3.16 eV at the conduction-band bottom), under the conditions of growth that favour the defect most, with a chemical potential, counted from the element at 0 K, of −1.10 eV for O, in equilibrium with O₂ gas at 1000 K and 1 bar. Under the conditions that favour it least, it costs 0.27 eV more. These energies put the crystal 25 meV per atom above its competing phases of other formulas, which is within the functional's error, so it is taken as level with them, which narrows the chemical potentials' range or fixes them.", "At a charge of −1 and −2 at least one starting structure didn't settle, or rearranged the whole cell, and is left out. The spin isn't settled, since with two unpaired electrons the charge of 0 lies only about 0.08 eV higher than with four.", "These further numbers aren't settled. States at a charge of −1 and −2 aren't counted, since the whole cell rearranged. If they are counted, then by r²SCAN's own states, at +2, 0, −1 and −2, (0/−1) lies 1.52 eV below the conduction-band bottom, and the uncounted state at a charge of −2 misses being stable by 0.04 eV. With a calculated band mass of 2.5 free-electron masses, a hydrogen-like model would bind the electron at a charge of +1 by roughly 3.2 eV, though it doesn't hold for so tight an orbit."], "on_the_method": {"known_error": "This sort of defect wasn't checked systematically, but donors' levels deeper than 0.1 eV were 0.4 eV from measured ones on average, and anion vacancies' 0.6 eV; formation energies were 0.5 eV off for Schottky and Frenkel pairs, nearly all in halides, and a like calculation of neutral oxygen vacancies was 0.8 eV off."}}, "run_times": {"this_property": ["Our DFT code, r²SCAN single point (12 atoms, 60 k-points): 12 s on 4 vCPUs (Intel Xeon).", "Our DFT code, HSE06 single point with band energies (12 atoms, 60 k-points, bands at 2 k-points): 52 s on 16 vCPUs (Intel Xeon).", "Our DFT code, r²SCAN single point with band energies (12 atoms, 100 k-points, bands at 4 k-points): 12 s on 4 vCPUs (Intel Xeon).", "Our DFT code, r²SCAN DFPT Γ-point phonons, permittivity and Born charges with their ground state (12 atoms, 100 k-points, further k-points of its own for the field's response): 56 s on 16 vCPUs (Intel Xeon).", "pydefect, finite-size charge corrections, 15 runs: 2 to 3 s each on 4 vCPUs (AMD EPYC), summing to 34 s.", "Its runs, timed or not, include those on the perfect crystal, and any on an element, but not those behind its hull of competing phases."]}}